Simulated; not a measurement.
{"series": "Hf on Ga's site in GaAs, at each charge, as a scatterer of heat", "what_changes": "the charge", "about": "These values are gathered from the members' own records, and the series may have further members that aren't given here. A pair of members is compared in the methods that have both. The methods disagree on it if two put it in opposite orders, each by more than any stated margin, and it's otherwise too close to tell if one is within that margin. Signs are counted likewise. A percentage is null where the mean size is within the margin. Agreement between methods doesn't show that they're right.", "quantities": [{"quantity": "the thermal resistivity that 1e20 defects per cm³ add at 300 K, in m K/kW", "methods_and_checks": ["Each value is from VASP's force constants in that method, our T-matrix for one defect, and phono3py's Boltzmann equation, with our own sum over the three lowest branches. HSE06 and PBEsol take part of their force constants from r²SCAN, so the three aren't independent. Scattering by free carriers is left out, and for dopants that give them the measured added resistivity is typically four times r²SCAN's. For other impurities r²SCAN's is typically off by a factor of 1.6, either way. Both missed our pass mark of 1.5. Defects nearly always lower the conductivity, so the tally of signs says little here."], "members": [{"member": "a charge of +1", "r²SCAN": 20.5, "HSE06": 20.3, "PBEsol": 24.6}, {"member": "a charge of 0", "note": "It's rough in r²SCAN and HSE06, for a reason that its own record gives.", "r²SCAN": 21.9, "HSE06": 21.4}], "agreement": {"all methods": {"on_each_member's_sign": {"agree": 2, "disagree": 0}, "on_each_pair's_order": {"agree": 1, "disagree": 0}}, "HSE06 against r²SCAN": {"on_each_member's_sign": {"agree": 2, "disagree": 0}, "on_each_pair's_order": {"agree": 1, "disagree": 0}, "mean_difference": -0.35, "mean_absolute_difference_as_percent_of_the_mean_size": 1.7, "mean_absolute_difference_in_changes_between_members_as_percent_of_their_mean_size": 21.4}}}, {"quantity": "the fall in the conductivity, as a mean over directions, at 300 K with 1e20 defects per cm³, in per cent", "methods_and_checks": ["Each value is from VASP's force constants in that method, our T-matrix for one defect, and phono3py's Boltzmann equation, with our own sum over the three lowest branches. HSE06 and PBEsol take part of their force constants from r²SCAN, so the three aren't independent. Scattering by free carriers is left out, and for dopants that give them the measured added resistivity is typically four times r²SCAN's. For other impurities r²SCAN's is typically off by a factor of 1.6, either way. Both missed our pass mark of 1.5. Defects nearly always lower the conductivity, so the tally of signs says little here."], "members": [{"member": "a charge of +1", "r²SCAN": 47.0, "HSE06": 48.8, "PBEsol": 47.6}, {"member": "a charge of 0", "note": "It's rough in r²SCAN and HSE06, for a reason that its own record gives.", "r²SCAN": 48.6, "HSE06": 50.1}], "agreement": {"margin": 1.0, "all methods": {"on_each_member's_sign": {"agree": 2, "disagree": 0}, "on_each_pair's_order": {"agree": 1, "disagree": 0}}, "HSE06 against r²SCAN": {"on_each_member's_sign": {"agree": 2, "disagree": 0}, "on_each_pair's_order": {"agree": 1, "disagree": 0}, "mean_difference": 1.65, "mean_absolute_difference_as_percent_of_the_mean_size": 3.5, "mean_absolute_difference_in_changes_between_members_as_percent_of_their_mean_size": 18.7}}}, {"quantity": "the guest's mean stiffness against being moved alone, as a change in per cent from that of the atom that it replaces", "methods_and_checks": ["Each value is from VASP's force constants in that method, our T-matrix for one defect, and phono3py's Boltzmann equation, with our own sum over the three lowest branches. HSE06 and PBEsol take part of their force constants from r²SCAN, so the three aren't independent. Scattering by free carriers is left out, and for dopants that give them the measured added resistivity is typically four times r²SCAN's. For other impurities r²SCAN's is typically off by a factor of 1.6, either way. Both missed our pass mark of 1.5."], "members": [{"member": "a charge of +1", "r²SCAN": 47.0, "HSE06": 40.0, "PBEsol": 44.0}, {"member": "a charge of 0", "note": "It's rough in r²SCAN and HSE06, for a reason that its own record gives.", "r²SCAN": 42.0, "HSE06": 38.0}], "agreement": {"margin": 2.0, "all methods": {"on_each_member's_sign": {"agree": 2, "disagree": 0}, "on_each_pair's_order": {"agree": 0, "disagree": 0, "too_close_to_tell": 1}}, "HSE06 against r²SCAN": {"on_each_member's_sign": {"agree": 2, "disagree": 0}, "on_each_pair's_order": {"agree": 0, "disagree": 0, "too_close_to_tell": 1}, "mean_difference": -5.5, "mean_absolute_difference_as_percent_of_the_mean_size": 12.4, "mean_absolute_difference_in_changes_between_members_as_percent_of_their_mean_size": 60.0}}}]}